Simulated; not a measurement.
{"material": "amorphous SiO₂/largely crystalline HfO₂ with an oxide layer of 75% Sr and 25% Te", "family": "dipole layers between amorphous silica and largely crystalline hafnia", "design": {"dopant": "Te", "codopant": "Sr", "share": 75}, "added_cations_1e14_per_cm2": {"Sr": 5.44, "Te": 1.81}, "method": "Learned potentials made this structure. NEP89 quenched the two films, and PET-MAD relaxed them, and then, with every mass set to 25 u, melted the middle of the stack at 5000 K, held it at 3200 K for 4.5 ps, cooled it to 1400 K in 9 ps and then to 100 K, and relaxed it. r²SCAN at 500 eV (PAW, Γ point, dipole correction) then relaxed it for up to 12 steps, towards 0.12 eV/Å. Atoms tagged 0 stayed where the potentials put them, and those tagged 2 moved as one body. The undoped stacks' and crystalline oxides' values were calculated beforehand in the DFT code, with the same PAW files. A threshold shift is the vacuum step of a blank, which is the same stack with a layer of HfO₂, less this stack's.", "check_against_measurements": "This method missed its check: for six elements, differences between mean shifts were 0.32 V off, where 0.25 was allowed and predicting no change gives 0.44. That supports a large change's direction, and not its size. The other quantities are unchecked. Measured with Sr alone, in other stacks: the most negative of five caps of unknown dose (Kirsch et al., Applied Physics Letters, 2008), whose shifts were 0.25 to 0.6 V in size (Sivasubramani et al., VLSI Symposium 2007). No measured shift was compared for Te.", "limits": "There is no silicon channel, gate metal or fixed charge, and the layer was put at the interface by hand. The potentials have no explicit long-range electrostatics. PET-MAD's energies favour large dipoles more than r²SCAN's do, so it probably exaggerates differences between layers. The slab's free faces can set its gap. The melt's height is fixed by an assumed volume for each oxide, which the added thickness mostly repeats.", "note": "This is one small glass. Its step scatters from glass to glass by 0.6 to 1.2 V, depending on the layer, so only the mean of many is a prediction. A state's shares are as the DFT code divides it among the atoms, and another division would give other shares.", "zero_of_the_shifts": "The blank only adds HfO₂ to HfO₂, which should shift nothing, yet its vacuum step lies 0.26 ± 0.05 V from that of the stack with no layer, for an unknown cause. So the zero of these shifts is unsure by about that much, and those from the blank were mostly more negative than the measured ones.", "threshold_shift_of_all_cells_V": {"mean": -1.175, "standard_error": 0.09, "cells": 128, "mean_from_the_stack_with_no_layer": -0.911}, "r2SCAN": {"vacuum_step_hafnia_less_silica_eV": -1.065, "slab_gap_eV": 3.788, "highest_filled_state_shares": {"Si": 0.0, "O": 0.93, "Hf": 0.04, "Te": 0.0, "Sr": 0.02}, "lowest_empty_state_shares": {"Si": 0.03, "O": 0.48, "Hf": 0.0, "Te": 0.48, "Sr": 0.01}, "threshold_shift_V": -1.337, "largest_force_left_eV_per_angstrom": 0.066, "dopants": {"Sr": {"effective_coordination_number": 5.29, "oxygen_bond_angstrom": 2.554, "share_of_its_oxygens_on_Si": 0.5, "share_of_its_oxygens_on_Hf": 0.65}, "Te": {"effective_coordination_number": 3.32, "oxygen_bond_angstrom": 1.938, "share_of_its_oxygens_on_Si": 0.57, "share_of_its_oxygens_on_Hf": 0.29}}, "Si_O_Si_bridges": 40, "oxygens_on_one_Si": 16, "O_O_bonds": 0}, "structure_from_the_learned_potentials": {"cell_angstrom": [10.5, 10.5, 29.0], "elements": "Si O O O O O Si Si Si O O Si O O O O Si O Si O O Si Si O O O Si O O Si O O Si Si O Si O Si O O Si Si Si O O O O O Si O O O O O O O O O Si O O O Si O Si O Si O O O Si O Hf Hf Hf O O O O O O O O O O O O Hf Hf Hf O O Hf Hf Hf O Hf Hf O Hf Hf O O O O O Hf O O O Hf Hf O Hf O O O Hf O Hf O O O O O O O O Hf O O O O O O Hf Hf Hf O Hf O O O O Te Sr O Sr O Te O O O Sr Sr O O Sr O O Sr O", "tags": "111000101110100101011000000101000111100011001001010100101011011010010101222211222112211111121122212121211122111121112212211112222212212122211122111111111111111111", "positions_angstrom": [[8.211, 4.73, 11.069], [9.007, 5.113, 9.696], [4.552, 0.198, 9.804], [1.648, 9.165, 5.466], [3.771, 7.743, 5.088], [7.476, 1.032, 5.728], [3.026, 9.699, 15.663], [8.667, 5.42, 8.142], [5.347, 4.695, 11.642], [3.802, 9.294, 11.956], [5.338, 5.347, 13.123], [5.131, 8.196, 5.875], [3.906, 3.016, 13.716], [7.151, 5.95, 8.022], [3.136, 3.356, 7.031], [6.682, 5.26, 10.892], [9.757, 3.975, 6.119], [6.846, 3.27, 14.776], [4.71, 3.02, 7.003], [0.466, 0.845, 12.461], [1.927, 4.227, 9.338], [0.182, 9.459, 6.082], [2.316, 7.725, 5.784], [6.136, 0.165, 7.751], [9.752, 8.157, 5.744], [8.655, 4.036, 7.308], [6.038, 0.501, 6.191], [10.318, 0.448, 10.003], [9.465, 2.635, 5.314], [2.358, 4.841, 10.798], [4.958, 1.707, 6.065], [1.26, 6.576, 5.365], [10.224, 6.617, 5.929], [4.664, 9.218, 10.62], [2.057, 9.946, 16.936], [5.608, 1.146, 8.971], [7.079, 9.05, 13.763], [5.891, 5.716, 7.033], [1.317, 1.88, 8.332], [0.708, 3.971, 6.836], [6.838, 2.115, 11.381], [4.709, 1.606, 16.603], [0.189, 0.71, 8.491], [9.818, 6.382, 7.501], [5.531, 3.06, 11.594], [0.458, 9.828, 7.657], [9.933, 0.17, 5.366], [6.873, 1.471, 9.904], [9.016, 1.282, 6.082], [4.439, 3.176, 16.416], [6.062, 6.858, 5.859], [6.829, 0.883, 12.424], [9.345, 1.273, 7.703], [4.539, 5.926, 7.924], [1.648, 6.307, 11.082], [2.402, 7.455, 7.394], [1.412, 2.658, 14.264], [9.585, 5.311, 5.191], [10.287, 10.26, 11.466], [3.967, 5.077, 10.855], [4.741, 8.423, 7.445], [4.002, 7.946, 9.723], [2.504, 3.802, 13.738], [5.104, 2.772, 8.547], [7.196, 9.748, 12.336], [5.697, 9.625, 5.368], [1.774, 3.389, 7.902], [1.982, 3.972, 12.14], [5.662, 4.224, 6.433], [2.054, 9.56, 14.386], [3.788, 7.325, 8.201], [6.256, 9.103, 11.108], [4.338, 4.451, 23.472], [7.838, 9.703, 23.491], [6.088, 1.786, 22.376], [7.838, 0.671, 22.098], [2.554, 7.095, 20.31], [0.46, 10.188, 19.175], [6.089, 8.409, 23.86], [4.339, 3.198, 21.888], [7.841, 8.453, 21.905], [6.093, 5.648, 16.173], [4.458, 6.888, 18.197], [6.086, 5.598, 23.905], [6.084, 0.352, 23.912], [3.874, 0.635, 15.564], [6.143, 2.056, 20.282], [9.551, 6.443, 18.16], [4.36, 8.149, 19.751], [6.237, 5.976, 18.155], [5.736, 4.2, 19.006], [4.338, 0.67, 22.09], [8.041, 1.967, 15.881], [1.007, 3.43, 19.682], [4.337, 9.705, 23.488], [0.837, 0.672, 22.091], [0.838, 4.452, 23.478], [7.658, 3.32, 19.666], [4.34, 8.45, 21.904], [5.187, 4.26, 14.894], [7.836, 4.451, 23.476], [9.568, 7.527, 20.08], [2.588, 0.355, 23.908], [8.059, 5.163, 18.946], [9.14, 1.044, 14.32], [2.848, 4.187, 19.242], [2.589, 7.041, 22.385], [9.584, 3.159, 23.851], [9.545, 2.416, 20.161], [8.983, 0.258, 16.728], [4.34, 2.92, 19.708], [1.03, 8.349, 19.783], [9.591, 8.411, 23.861], [7.524, 8.653, 19.767], [0.277, 4.888, 18.614], [8.192, 2.525, 17.88], [7.838, 5.926, 22.092], [9.587, 1.789, 22.38], [0.827, 7.502, 18.02], [9.589, 7.042, 22.386], [2.59, 5.6, 23.906], [2.85, 9.515, 19.663], [5.771, 9.381, 19.115], [8.32, 10.392, 19.588], [2.56, 1.86, 20.271], [2.589, 3.159, 23.843], [0.833, 3.199, 21.894], [9.589, 0.354, 23.912], [2.588, 1.788, 22.374], [7.837, 3.199, 21.891], [7.612, 7.587, 18.033], [9.588, 5.599, 23.906], [0.839, 5.924, 22.092], [9.439, 6.765, 16.247], [0.838, 8.45, 21.904], [9.506, 0.954, 18.516], [0.838, 9.706, 23.487], [6.088, 7.042, 22.384], [6.086, 3.157, 23.845], [2.234, 0.56, 18.592], [6.227, 1.083, 16.418], [4.119, 1.426, 18.154], [4.339, 5.924, 22.087], [2.588, 8.412, 23.858], [10.084, 2.488, 13.549], [10.344, 9.016, 15.439], [0.756, 8.941, 11.423], [3.087, 7.472, 13.403], [9.05, 5.404, 12.262], [10.428, 7.142, 11.638], [4.03, 8.453, 15.659], [9.471, 3.389, 15.218], [2.774, 5.123, 14.632], [8.359, 5.514, 14.628], [2.97, 0.808, 12.903], [0.288, 7.19, 13.444], [6.117, 7.073, 20.292], [2.455, 5.735, 17.384], [8.13, 3.122, 11.424], [0.866, 2.063, 18.21], [6.341, 9.053, 16.114], [8.787, 9.72, 11.806]]}, "structure_after_r2SCAN": {"cell_angstrom": [10.5, 10.5, 29.0], "elements": "Si O O O O O Si Si Si O O Si O O O O Si O Si O O Si Si O O O Si O O Si O O Si Si O Si O Si O O Si Si Si O O O O O Si O O O O O O O O O Si O O O Si O Si O Si O O O Si O Hf Hf Hf O O O O O O O O O O O O Hf Hf Hf O O Hf Hf Hf O Hf Hf O Hf Hf O O O O O Hf O O O Hf Hf O Hf O O O Hf O Hf O O O O O O O O Hf O O O O O O Hf Hf Hf O Hf O O O O Te Sr O Sr O Te O O O Sr Sr O O Sr O O Sr O", "tags": "111000101110100101011000000101000111100011001001010100101011011010010101222211222112211111121122212121211122111121112212211112222212212122211122111111111111111111", "positions_angstrom": [[8.027, 4.753, 11.015], [8.939, 5.091, 9.699], [4.491, 0.19, 9.757], [1.648, 9.165, 5.466], [3.771, 7.743, 5.088], [7.476, 1.032, 5.728], [2.635, 9.549, 15.44], [8.667, 5.42, 8.142], [5.2, 4.605, 11.582], [3.717, 9.296, 11.915], [5.26, 5.236, 13.067], [5.131, 8.196, 5.875], [3.53, 2.95, 13.469], [7.151, 5.95, 8.022], [3.136, 3.356, 7.031], [6.477, 5.186, 10.744], [9.757, 3.975, 6.119], [6.377, 3.029, 14.63], [4.71, 3.02, 7.003], [0.264, 0.842, 12.454], [1.842, 4.253, 9.288], [0.182, 9.459, 6.082], [2.316, 7.725, 5.784], [6.136, 0.165, 7.751], [9.752, 8.157, 5.744], [8.655, 4.036, 7.308], [6.038, 0.501, 6.191], [10.281, 0.462, 9.988], [9.465, 2.635, 5.314], [2.172, 4.853, 10.76], [4.958, 1.707, 6.065], [1.26, 6.576, 5.365], [10.224, 6.617, 5.929], [4.597, 9.224, 10.599], [1.659, 9.618, 16.723], [5.578, 1.134, 8.964], [7.08, 8.994, 13.717], [5.891, 5.716, 7.033], [1.317, 1.88, 8.332], [0.708, 3.971, 6.836], [6.742, 2.087, 11.373], [4.164, 1.442, 16.411], [0.189, 0.71, 8.491], [9.818, 6.382, 7.501], [5.389, 2.97, 11.537], [0.458, 9.828, 7.657], [9.933, 0.17, 5.366], [6.837, 1.415, 9.913], [9.016, 1.282, 6.082], [3.928, 3.025, 16.251], [6.062, 6.858, 5.859], [6.796, 0.863, 12.428], [9.345, 1.273, 7.703], [4.539, 5.926, 7.924], [1.524, 6.346, 10.961], [2.402, 7.455, 7.394], [1.057, 2.753, 14.29], [9.585, 5.311, 5.191], [10.185, 10.247, 11.431], [3.779, 5.01, 10.9], [4.741, 8.423, 7.445], [3.97, 7.933, 9.718], [2.157, 3.775, 13.597], [5.104, 2.772, 8.547], [7.131, 9.72, 12.302], [5.697, 9.625, 5.368], [1.774, 3.389, 7.902], [1.605, 3.999, 12.035], [5.662, 4.224, 6.433], [1.688, 9.374, 14.158], [3.788, 7.325, 8.201], [6.178, 9.104, 11.084], [3.715, 4.1, 23.265], [7.215, 9.352, 23.283], [5.465, 1.435, 22.168], [7.215, 0.32, 21.891], [1.955, 6.768, 20.111], [-0.122, 9.805, 18.813], [5.466, 8.058, 23.652], [3.716, 2.847, 21.68], [7.218, 8.102, 21.698], [5.647, 5.427, 16.049], [3.842, 6.578, 17.99], [5.463, 5.247, 23.698], [5.462, 0.001, 23.704], [3.269, 0.592, 15.332], [5.533, 1.727, 20.074], [8.967, 6.141, 17.946], [3.736, 7.839, 19.541], [5.648, 5.695, 18.037], [5.139, 3.892, 18.84], [3.715, 0.319, 21.883], [7.538, 1.742, 15.721], [0.383, 3.086, 19.464], [3.714, 9.354, 23.28], [0.214, 0.321, 21.884], [0.215, 4.101, 23.27], [7.049, 3.005, 19.475], [3.717, 8.099, 21.697], [4.771, 4.104, 14.772], [7.213, 4.099, 23.269], [8.971, 7.183, 19.877], [1.965, 0.004, 23.701], [7.471, 4.844, 18.762], [9.01, 0.91, 14.381], [2.222, 3.853, 19.064], [1.966, 6.69, 22.177], [8.961, 2.808, 23.644], [8.933, 2.054, 19.961], [8.283, -0.088, 16.556], [3.736, 2.607, 19.521], [0.43, 8.016, 19.583], [8.968, 8.06, 23.654], [6.926, 8.329, 19.605], [-0.353, 4.521, 18.38], [7.633, 2.232, 17.688], [7.215, 5.575, 21.885], [8.964, 1.438, 22.172], [0.281, 7.112, 17.861], [8.966, 6.691, 22.178], [1.967, 5.248, 23.698], [2.234, 9.21, 19.495], [5.186, 9.068, 18.957], [7.777, 10.037, 19.436], [1.956, 1.517, 20.059], [1.966, 2.808, 23.636], [0.21, 2.848, 21.686], [8.966, 0.003, 23.705], [1.965, 1.437, 22.167], [7.214, 2.848, 21.683], [7.045, 7.278, 17.884], [8.965, 5.248, 23.698], [0.216, 5.572, 21.884], [8.873, 6.624, 16.054], [0.215, 8.098, 21.696], [8.906, 0.605, 18.325], [0.215, 9.355, 23.279], [5.466, 6.69, 22.177], [5.464, 2.806, 23.637], [1.662, 0.238, 18.377], [5.669, 0.891, 16.21], [3.53, 1.181, 17.926], [3.716, 5.573, 21.88], [1.965, 8.06, 23.65], [9.766, 2.434, 13.592], [9.865, 8.869, 15.137], [0.642, 8.922, 11.356], [2.88, 7.416, 13.245], [8.744, 5.519, 12.216], [10.29, 7.139, 11.529], [3.797, 8.452, 15.402], [8.966, 3.278, 15.17], [2.55, 5.071, 14.48], [7.79, 5.371, 14.459], [2.695, 0.715, 12.817], [0.181, 7.1, 13.305], [5.49, 6.734, 20.082], [1.87, 5.359, 17.19], [7.982, 3.152, 11.409], [0.263, 1.718, 17.998], [6.101, 8.877, 16.043], [8.689, 9.675, 11.715]]}, "run_times": ["melt and quench of 2 cells with the learned potential PET-MAD, 64 runs (162 atoms): 2,706 to 5,179 s each on 4 vCPUs (AMD EPYC, Intel Xeon).", "r²SCAN relaxation, 128 runs (162 atoms): 121 to 1,333 s each on 16 vCPUs (AMD EPYC, Intel Xeon).", "HSE06 single point, 4 runs (162 atoms): 609 to 1,243 s each on 16 vCPUs (AMD EPYC, Intel Xeon)."]}